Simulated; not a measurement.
{"formula": "C9H16N3O2P", "space_group": "P2_1", "property": "band gap", "method": {"name": "HSE06, without phonons or spin–orbit coupling, but for the values that name the coupling", "program": "dft", "known_error": "In our tests on crystals of molecules or rare-gas atoms, HSE06's gap was 2 to 4.6 eV narrower than our G₀W₀'s and 3.8 narrower than one measured band gap, though 0.3 above one edge of absorption."}, "notes": ["HSE06's band edges were sought on its k-mesh, at points where the ground state's bands lie at or near their edges, and where its own levels pointed to a narrower gap. So a place that symmetry doesn't fix is usually taken from those bands, and is only rough.", "Coordinates of k are in the reciprocal axes of the conventional cell."], "structure": {"cell": {"a": 6.036, "b": 10.377, "c": 8.268, "beta": 99.9}, "sites": [["C", "2a", -0.0076, 0, 0.0954], ["C", "2a", 0.1368, 0.2013, 0.2213], ["C", "2a", 0.1363, 0.0338, 0.6275], ["C", "2a", 0.1581, 0.8411, 0.3809], ["C", "2a", 0.3256, 0.298, 0.2548], ["C", "2a", 0.3308, 0.8223, 0.0956], ["C", "2a", 0.3393, 0.0253, 0.5447], ["C", "2a", 0.3924, 0.0534, 0.1014], ["C", "2a", 0.468, 0.4219, 0.6583], ["H", "2a", -0.0153, 0.0564, 0.5393], ["H", "2a", 0.0203, 0.8608, 0.4461], ["H", "2a", 0.0538, 0.5002, 0.0392], ["H", "2a", 0.1528, 0.5334, 0.8551], ["H", "2a", 0.1078, 0.9426, 0.6872], ["H", "2a", 0.1644, 0.111, 0.7177], ["H", "2a", 0.22, 0.7443, 0.4171], ["H", "2a", 0.2674, 0.3806, 0.3168], ["H", "2a", 0.3083, 0.8243, 0.9617], ["H", "2a", 0.3725, 0.3307, 0.1395], ["H", "2a", 0.3523, 0.4995, 0.6132], ["H", "2a", 0.3744, 0.0491, 0.9672], ["H", "2a", 0.4118, 0.7315, 0.1393], ["H", "2a", 0.3896, 0.3278, 0.6279], ["H", "2a", 0.475, 0.2582, 0.3318], ["H", "2a", 0.483, 0.6264, 0.8531], ["P", "2a", 0.0488, 0.8291, 0.1566], ["O", "2a", 0.0482, 0.7241, 0.7394], ["O", "2a", 0.4997, 0.5996, 0.4168], ["N", "2a", 0.1759, 0.0901, 0.1445], ["N", "2a", 0.3395, 0.9335, 0.4282], ["N", "2a", 0.4746, 0.9291, 0.1647]], "relaxed_in": "r²SCAN+rVV10", "starting_structure": "a measured one from the Crystallography Open Database"}, "values": {"band_gap_eV": 5.19, "gap_type": "indirect", "valence_top_at": "Γ", "conduction_bottom_at": "zone-boundary point k = (0.5, 0, 0)", "least_direct_gap_eV": 5.3, "least_direct_gap_at": "near k = (0.03, 0.11, −0.34)", "band_gap_with_spin_orbit_eV": 5.19}, "ground_state": {"method": "r²SCAN+rVV10", "program": "dft", "energy_above_hull_meV_per_atom": 236, "band_gap_eV": 4.16, "magnetic_order": "none"}, "notes_on_the_results": {"notes": ["Spin–orbit coupling doesn't change the gap in r²SCAN on this structure, and so is taken not to change HSE06's."]}, "run_times": {"this_property": ["HSE06 single point with band energies (62 atoms, 12 k-points, bands at 8 k-points): 48 s on 16 vCPUs (AMD EPYC).", "r²SCAN single point, 2 runs (62 atoms): 8 s (20 k-points) and 17 s (72 k-points) on 16 vCPUs (AMD EPYC).", "r²SCAN single point with band energies, 3 runs (62 atoms, 20 k-points): from 14 s (bands at 10 k-points) to 41 s (bands at 76 k-points) on 16 vCPUs, summing to 75 s.", "r²SCAN+SOC single point with band energies (62 atoms, 20 k-points, with a search for the band edges over many further k-points): 2.1 min on 16 vCPUs (AMD EPYC).", "Together these used 73 vCPU-minutes.", "Of these, the runs added for a study of the band edges with spin–orbit coupling (methods run: r²SCAN, r²SCAN+SOC) used 60 vCPU-minutes.", "A calculation may also rest on runs that weren't added for it."]}}